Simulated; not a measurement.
{"formula": "Zn2SnO4", "space_group": "P4_122", "property": "point defect", "of": {"defect": "interstitial Sn"}, "method": {"name": "HSE06 supercell at one k-point, with the atoms relaxed from where r²SCAN left them after a search in PBEsol, and corrected for its size, with r²SCAN's changes of energy in a larger supercell of 280 atoms", "program": "VASP 6.6.1, with our DFT code for the band gap and the permittivities, and pydefect 0.10.1 for the correction", "known_error": "This sort of defect wasn't checked systematically, but donors' levels deeper than 0.1 eV were 0.3 eV from measured ones on average, and anion vacancies' 0.5 eV; those tests had no larger supercell and no relaxation in the hybrid."}, "notes": ["The remaining notes are on the crystal's structure and ground state.", "The gap of an oxide of Zn, Cd, In or tetravalent Sn in r²SCAN is often half the real one."], "caution": "Some of these results are doubtful; see the notes after them.", "structure": {"cell": {"a": 6.133, "c": 8.615}, "sites": [["Zn", "4a", 0, 0.2249, 0], ["Zn", "4c", 0.2538, 0.2538, 0.375], ["Sn", "4b", 0.5, 0.234, 0], ["O", "8d", 0.0102, 0.2554, 0.7561], ["O", "8d", 0.2574, 0.4776, 0.9901]], "relaxed_in": "r²SCAN", "starting_structure": "a calculated one from the Alexandria database"}, "values": {"host_band_gap_eV": 3.32, "stable_charges": null, "transition_levels": [{"charges": "+4/+2", "above_valence_band_eV": null, "below_conduction_band_eV": null}, {"charges": "+2/+1", "above_valence_band_eV": null, "below_conduction_band_eV": null}, {"charges": "+1/0", "above_valence_band_eV": null, "below_conduction_band_eV": null}]}, "ground_state": {"method": "r²SCAN", "program": "our DFT code", "energy_above_hull_meV_per_atom": 8, "magnetic_order": "none"}, "notes_on_the_results": {"notes": ["Charges from +4 to 0 were calculated, in a supercell of 112 atoms whose images lie 12.2 Å apart. There, at one mean-value k-point, away from Γ, VASP relaxed 38 defect structures with PBEsol, and then, with r²SCAN, the best at each charge that the defect held. A relaxation stops, often at its first step in the second functional, once it is predicted to gain under 4 meV more in the first or 8 meV in the second, and that gain is counted. One that runs out of steps may have up to 50 meV left. The size correction (after Kumagai and Oba) uses a static permittivity of 11.0.", "VASP then relaxed the perfect cell and five of the defect's structures in HSE06, on the same lattice. The perfect cell's atoms moved by up to 0.02 Å, which gained 0.13 eV, and the defect's structures were given the same moves beforehand. The valence-band top is the perfect cell's highest level, moved by r²SCAN's step from its k-point to the true top. The gap of 3.32 eV is HSE06's by our DFT code on r²SCAN's structure, plus the 0.06 eV by which relaxing widened it at the cell's k-point. These values leave out spin–orbit coupling, which hardly changes the ground state's gap.", "With r²SCAN, VASP also relaxed the states that are stable or nearly so in a larger supercell, of 280 atoms whose images lie 16.2 Å apart, and corrected them likewise. That changed their energies by +0.03 eV at +4, −0.11 eV at +3 and +0.03 eV at +2. HSE06 wasn't run in that cell, and its energies at those charges are given the same changes.", "As the Fermi level rises through the gap, the defect's charge seems to go from +4 to +2, then +1, then 0. (+4/+2) isn't settled: at a charge of +3, no state was found that holds its electron, but with a calculated band mass of 0.25 free-electron masses that would be bound too tightly for a hydrogen-like model. Whatever that state's energy, the charges +4 and +2 cross 2.97 eV above the valence-band top and 0.35 eV below the conduction-band bottom. The charge of +2 may not be stable at all, since the state at a charge of +3 may lie lower. (+2/+1) is shallow: no deeper state of its electron was found, and a hydrogen-like model with a calculated band mass of 0.25 free-electron masses binds it by roughly 0.11 eV. (+1/0) is shallow: no deeper state of its electron was found, and a hydrogen-like model with a calculated band mass of 0.25 free-electron masses binds it by roughly 0.028 eV. No negative state was found to be stable in the gap.", "Counting from the valence-band top, the study from r²SCAN's energies, in HSE06's gap of 3.26 eV on r²SCAN's structure, has (+4/+3) at 2.94 eV; (+3/+2) unsettled at 2.94 eV; (+2/+1) shallow, about 0.11 eV from the conduction-band bottom by a hydrogen-like model; (+1/0) shallow, about 0.028 eV from the conduction-band bottom by a hydrogen-like model. That study's energy at a charge of +3 isn't plain r²SCAN's, whose self-interaction tends to spread a carrier. The trapped electron's energy is taken from its orbital, as calculated in the same structure without that carrier. Not all of that study's levels are settled.", "At a charge of +2, it has 4 O at 2.04 to 2.39 Å, and one Zn atom has moved 1.6 Å away from it. At a charge of +4, it has 6 O at 2.02 to 2.11 Å, and one Zn atom has moved 2.9 Å away from it.", "In HSE06 some of the charge is in a band at a charge of +1, so that state is left out.", "The defect's own relaxation in HSE06 gained 0.03 eV at +4, 0.03 eV at +3 and 0.03 eV at +2. With self-interaction taken out, the study in r²SCAN traps an electron 0.32 eV from the conduction-band bottom, at a charge of +3. Methods can differ by half an eV or more on such a carrier, even on one structure.", "No run was made at a negative charge, since the search stops where PBEsol shows no level of the defect's own for more electrons, so such a state isn't ruled out.", "These further numbers aren't settled. States at a charge of +3 and +1 aren't counted, since some of the charge is in a band. If they are counted, then by HSE06's own states, at +4, +3, +2 and +1, (+4/+3) lies 0.65 eV below the conduction-band bottom, (+3/+2) lies 0.05 eV below the conduction-band bottom and (+2/+1) lies 0.31 eV inside the conduction band. The energy of so spread an electron depends on the cell. At its one k-point, the perfect crystal's lowest empty level lies 0.65 eV above the conduction-band bottom, and the electron gains up to 0.10 eV by exchange with itself.", "Only its likeliest places were calculated, so a lower one may have been missed. At a charge of +4 it has pushed one Zn so far that it may have taken that atom's site, and left that atom as the interstitial. The two may then cost less apart. Only the nearest neighbours are listed, so longer bonds may be left out.", "HSE06 often makes so wide a gap too narrow, by a few tenths of an eV or, in the widest, by over 2 eV, so levels may lie further from one edge or both than is given, and one just inside the true gap may be missed."]}, "run_times": {"this_property": ["Our DFT code, HSE06 single point with band energies (28 atoms, 32 k-points, bands at 2 k-points): 2.3 min on 16 vCPUs (AMD EPYC).", "Our DFT code, r²SCAN single point with band energies (28 atoms, 64 k-points, bands at 4 k-points): 20 s on 4 vCPUs (AMD EPYC).", "Our DFT code, r²SCAN DFPT Γ-point phonons, permittivity and Born charges with their ground state (28 atoms, 54 k-points, further k-points of its own for the field's response): 2.7 min on 16 vCPUs (AMD EPYC).", "pydefect, finite-size charge corrections, 44 runs: 2 to 4 s each on 4 vCPUs, summing to 1.9 min.", "Its runs, timed or not, include those on the perfect crystal, and the semilocal search for the defect's structures."]}}